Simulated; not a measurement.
{"formula": "PdSnSb", "space_group": "F-43m", "property": "plasma frequency and Fermi velocity", "method": {"name": "r²SCAN", "program": "The DFT code and BoltzTraP2 26.3.1", "known_error": "In our tests on 28 metals, its plasma frequencies missed the measured ones by 13% in the median and were mostly too high, most of all in the magnets Fe and FeSn, at 1.7 and 2.6 times the measured."}, "notes": ["BoltzTraP2 interpolated the bands from 256 irreducible k-points. The sums over the Fermi surface are at 300 K, without spin–orbit coupling. The plasma frequency is Drude's, unscreened. All electrons are taken to have one mean free path λ, which isn't calculated. Correlations that make electrons heavier are left out."], "values": {"plasma_frequency_eV": 6.54, "rms_fermi_velocity_1e5_m_per_s": 8.29, "resistivity_times_mean_free_path_1e-16_ohm_m2": 10.1}, "structure": {"cell": {"a": 6.549}, "sites": [["Pd", "4a", 0, 0, 0], ["Sn", "4c", 0.25, 0.25, 0.25], ["Sb", "4d", 0.75, 0.75, 0.75]], "relaxed_in": "r²SCAN", "starting_structure": "a calculated one from the Alexandria database"}, "ground_state": {"method": "r²SCAN", "program": "dft", "energy_above_hull_meV_per_atom": 82, "magnetic_order": "none"}, "notes_on_the_results": {"notes": ["On their own k-mesh, these sums have 0.56 states per eV and atom at the Fermi level.", "The remaining notes are on the crystal's structure and ground state.", "The crystal lies 82 meV per atom above another structure of this formula, one built by analogy with a form of PtSnSb, in space group P2_1/c."]}, "run_times": {"this_property": ["r²SCAN single point with band energies, 5 runs (3 atoms, 9×9×9 k-mesh): from 6 s (bands at 45 k-points) to 15 s (bands at 256 k-points) on 4 vCPUs, summing to 54 s.", "BoltzTraP2, band interpolation and Boltzmann transport, 3 runs (3 atoms, 3 bands): from 8 s (104 irreducible k-points) to 11 s (256 irreducible k-points) on 4 vCPUs (AMD EPYC), summing to 28 s.", "Together these used 5.5 vCPU-minutes."]}}